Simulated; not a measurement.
{"formula": "Ba3WO5Cl2", "space_group": "Cmcm", "property": "relaxed structure and formation energy", "method": {"name": "r²SCAN", "program": "dft", "known_error": "On oxides and halides in our tests, it missed measured formation enthalpies by 0.07 eV per atom and volumes by 1% on average. Its competing phases and elements may have used any of our builds. Put on one zero, their energies agreed within 0.13 meV per atom in nine of ten, but about one magnetic run in fifty ended in another state."}, "notes": ["The values with spin–orbit coupling rest on a further run, with no atom moved. All the others leave it out.", "The hull is built from a list of measured and predicted phases of these elements, in the same method. Most of those were relaxed by a learned potential and then loosely by DFT, which in a few left the potential's cell as it was.", "In our tests the cohesive energies of 22 transition metals missed by 0.4 eV per atom on average, and a compound carries its elements' errors in proportion.", "A label such as Ba1 counts that element's sites, in the structure's order.", "The formation energy is relative to bcc Ba, bcc W, O₂ molecules and Cl₂ molecules.", "Our list of phases has no other structure of this formula, so none was compared.", "In a wide-gap oxide of Ti, V, Nb, Ta, Mo or W, the gap in r²SCAN is typically 0 to 15% below the measured edge of absorption, by our tests."], "caution": "Some of these results are doubtful; see the notes after them.", "structure": {"cell": {"a": 5.816, "b": 13.822, "c": 11.526}, "sites": [["Ba", "4c", 0, 0.0933, 0.25], ["Ba", "8f", 0, 0.3478, 0.0428], ["W", "4c", 0, 0.7563, 0.25], ["O", "4c", 0, 0.8825, 0.25], ["O", "16h", 0.2229, 0.2792, 0.637], ["Cl", "4a", 0, 0, 0], ["Cl", "4c", 0, 0.5065, 0.25]], "relaxed_in": "r²SCAN", "before_relaxation": {"source": "a calculated one from the Materials Project", "space_group": "Cmcm", "cell": {"a": 5.918, "b": 14.03, "c": 11.714}, "sites": [["Ba", "4c", 0, 0.0913, 0.25], ["Ba", "8f", 0, 0.3461, 0.0444], ["W", "4c", 0, 0.7538, 0.25], ["O", "4c", 0, 0.881, 0.25], ["O", "16h", 0.224, 0.2806, 0.6364], ["Cl", "4a", 0, 0, 0], ["Cl", "4c", 0, 0.5044, 0.25]]}}, "values": {"formation_energy_eV_per_atom": -2.967, "energy_above_hull_meV_per_atom": 0, "cohesive_energy_eV_per_atom": 5.77, "band_gap_eV": 4.06, "gap_is_direct": true, "least_direct_gap_eV": 4.06, "density_g_per_cm3": 5.35, "volume_Å3_per_atom": 21.06, "magnetic_order": "none", "formation_energy_with_spin_orbit_eV_per_atom": -2.962, "band_gap_with_spin_orbit_eV": 4.04, "least_direct_gap_with_spin_orbit_eV": 4.04, "dimensions_of_bonding": 3, "is_polar": false, "nearest_neighbours_Å": {"W–O": 1.74, "Ba–O": 2.62, "Ba–Cl": 3.15}, "neighbours": {"Ba1": "5 O (4 at 2.72 and 1 at 2.91 Å) and 4 Cl (2 at 3.15 and 2 at 3.16 Å)", "Ba2": "4 O at 2.62 Å, 4 Cl (1 at 3.24, 2 at 3.62 and 1 at 3.93 Å) and 1 W at 3.67 Å [2 more O at 3.79 Å]", "W": "5 O (1 at 1.74 and 4 at 1.90 Å) [WO₅ square pyramid]", "O1": "1 W at 1.74 Å and 1 Ba at 2.91 Å", "O2": "1 W at 1.90 Å and 3 Ba (2 at 2.62 and 1 at 2.72 Å)", "Cl1": "6 Ba (2 at 3.16 and 4 at 3.62 Å, the nearest two 180° apart)", "Cl2": "6 Ba (2 at 3.15, 2 at 3.24 and 2 at 3.93 Å)"}, "lowest_mixture_of_other_formulas": [{"formula": "Ba2WO5", "space_group": "Pnma", "share_of_atoms": 0.727, "formation_energy_eV_per_atom": -2.951, "structure_is_from": "the Materials Project"}, {"formula": "BaCl2", "space_group": "Fm-3m", "share_of_atoms": 0.273, "formation_energy_eV_per_atom": -2.951, "structure_is_from": "the Materials Project"}], "energy_above_that_mixture_meV_per_atom": -16}, "notes_on_the_results": {"notes": ["A learned potential took the relaxation's first steps, and DFT finished it. Its relaxation looked for no distortion of lower symmetry, except any that an order of spins or orbitals brings. A separate calculation of its harmonic phonons, in the same method, gave an imaginary mode. That may mean that the crystal would distort at 0 K. These values are for the structure as given.", "Through its 5 O and 4 Cl, Ba1 shares faces with 4 Ba, edges with 6 Ba and 2 W, and corners with 4 Ba and 1 W. Through its 4 O and 4 Cl, Ba2 shares faces with 3 Ba, edges with 5 Ba and 1 W, and corners with 8 Ba and 2 W. Through its 5 O, W shares edges with 4 Ba, and corners with 5 Ba.", "The BaCl₂ in the mixture lies 4 meV per atom below its usual form, which is in space group Pnma (COD 1528836).", "The relaxed crystal is itself among the listed phases, one from the Materials Project, and the Materials Project or the COD lists a sample in its space group.", "No moments survive from a start with parallel spins.", "The band gap is direct, at a point near k = (0, 0.33, 0). The valence bands are as high at Γ, to within 0.01 eV. Here k is in the reciprocal axes of the conventional cell."]}, "run_times": {"relaxation_and_ground_state": ["r²SCAN single point, 2 runs (22 atoms): 14 s (16 k-points) and 25 s (24 k-points, spin-polarised) on 4 vCPUs (AMD EPYC).", "r²SCAN single point (22 atoms, 120 k-points): 16 s on 16 vCPUs (AMD EPYC).", "r²SCAN relaxation (22 atoms, 24 k-points, 6 steps): 13 s on 16 vCPUs (AMD EPYC).", "r²SCAN single point with band energies (22 atoms, 24 k-points, bands at 49 k-points): 14 s on 16 vCPUs (AMD EPYC).", "r²SCAN single point with band energies (22 atoms, 24 k-points, bands at 11 k-points): 17 s on 4 vCPUs (AMD EPYC).", "r²SCAN+SOC single point with band energies (22 atoms, 16 k-points, bands at 11 k-points): 14 s on 16 vCPUs (Intel Xeon).", "Together these used 19 vCPU-minutes."]}}